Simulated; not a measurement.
{"formula": "USe2Br", "space_group": "Cmcm", "property": "orbital make-up of the electronic states", "method": {"name": "r²SCAN+rVV10, with Löwdin's projections of the states", "program": "our DFT code", "known_error": "In our tests on 61 crystals, our DFT code and VASP agreed within 0.05 eV on a centre and 1 point on a share nine times in ten, but another choice of orbitals often changes a share by 10 to 60% of itself, and typically moves a centre by 0.1 eV, or by 0.3 for an early metal's d and 0.7 for a metal's p."}, "notes": ["Our DFT code projects the states on free atoms' orbitals, made orthogonal by Löwdin's method, and our own script averages over energy, so counts and shares are approximate.", "A shell's centre is the mean energy of the middle 80% of its filled states, over all its element's atoms, and its marks are the means around their 10% and 90% points. Its count includes its share of the bonds, so a formally empty shell has one too.", "Energies are from the Fermi level, and states are counted down to −12 eV, or −17 for U 6d, Se 4p and Br 4p. A shell may have gaps between its marks, so its centre is a mean and needn't be a level. Weight in a distant band can pull a mark far out, and the centre too.", "In reality the 5f states of U are much changed by spin–orbit coupling and by correlation, which are left out, so their figures are only a rough guide.", "Densities of states are of both spins, and are converged to about 5%, except beside narrow peaks and in dips. Those at the Fermi level are averaged over about 0.1 eV, so beside a steep edge they take in its tail.", "The rest of the states lies in shells that aren't named, such as most elements' outer s, or in no orbital, as between the atoms. Most metals' empty p shells aren't projected on, so their neighbours' counts and shares take in part of that weight.", "The d shell of U is wide enough to take in part of the neighbours' states, so its weight in the filled states and at the Fermi level can be too high.", "These states are calculated without spin–orbit coupling, which would split Br 4p and Se 4p.", "The remaining notes are on the crystal's structure and ground state.", "A partly filled 5f shell has several states in r²SCAN, and a calculation can end in one that is up to 0.1 eV per atom above the lowest, with another gap and another ranking of the magnetic orders.", "The ground state's moments on uranium are the spins alone, without the orbital moments that spin–orbit coupling brings. The real moments on uranium, and their order, may be quite different, or they may vanish.", "r²SCAN puts the filled 5f levels of uranium too high and the empty ones too low, which can close a gap.", "r²SCAN+rVV10 can give a metal moments that are too large, or that the real one lacks, and can choose the wrong order."], "caution": "The crystal's structure or ground state is in some doubt; see the notes after the results.", "values": {"filled_shells": {"U 6d": {"electrons_per_atom": 2.6, "centre_eV": null, "lower_mark_eV": null, "upper_mark_eV": -1.3}, "U 5f": {"electrons_per_atom": 2.8, "centre_eV": -1.14, "lower_mark_eV": -2.8, "upper_mark_eV": -0.3}, "Se 4p": {"electrons_per_atom": 4.2, "centre_eV": -2.23, "lower_mark_eV": -4.3, "upper_mark_eV": -0.8}, "Br 4p": {"electrons_per_atom": 5.1, "centre_eV": -3.38, "lower_mark_eV": -4.6, "upper_mark_eV": -1.6}}, "states_at_the_fermi_level_per_eV_per_atom": 0.36, "mean_states_per_eV_per_atom_in_ranges_from_the_fermi_level": {"−1.5 to 0 eV": 0.93, "−0.3 to 0 eV": 0.32, "0 to 0.3 eV": 0.48, "0 to 1.5 eV": 1.48}, "shares_at_the_fermi_level_percent": {"U 5f": 61, "Se 4p": 29, "U 6d": 4, "Br 4p": 3, "the rest": 3}, "states_at_the_fermi_level_per_eV_per_atom_of_its_element": {"U 6d": 0.062, "U 5f": 0.89, "Se 4p": 0.21, "Br 4p": 0.041}}, "structure": {"cell": {"a": 3.878, "b": 12.795, "c": 8.596}, "sites": [["U", "4c", 0, 0.2449, 0.25], ["Se", "8f", 0, 0.1502, 0.5682], ["Br", "4c", 0, 0.5797, 0.25]], "relaxed_in": "r²SCAN+rVV10", "starting_structure": "a calculated one from the Alexandria database"}, "ground_state": {"method": "r²SCAN+rVV10", "program": "our DFT code", "energy_above_hull_meV_per_atom": 113, "magnetic_order": "antiferromagnetic", "kind_of_order_is_decided_in_this_method": false}, "notes_on_the_results": {"notes": ["Part of U 6d lies far down, among the s bands, which pull its lower mark down to −12.8 eV, and can pull its centre too, which comes out at −4.47 eV, so neither is given as a value.", "Within 1.5 eV of the Fermi level the density of states, per eV and atom and averaged over about 0.1 eV, is highest (4.43) at +1.35 eV. Within 1.5 eV of the Fermi level it is lowest (0.31) at −0.20 eV.", "The remaining notes are on the crystal's structure and ground state.", "The magnetic order is undecided, since the lowest states are too close to rank with confidence."]}, "run_times": {"this_property": ["Our DFT code, r²SCAN+rVV10 single point with density of states (16 atoms, 108 k-points, 816-point k-mesh for the density of states, spin-polarised): 62 s on 16 vCPUs (AMD EPYC)."]}}